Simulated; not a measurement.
{"formula": "Fe10Al6B", "space_group": "P-31m", "property": "electric field gradients and quadrupole couplings", "method": {"name": "r²SCAN", "program": "dft", "known_error": "In our tests on 74 crystals, none a known magnet or with a U, 83 quadrupole couplings lay typically 10% from the measured ones, but small ones can be far off, and in four salts with nearly degenerate d orbitals Fe's Mössbauer splittings were mostly 1.6 to 3 times too large."}, "notes": ["The gradients are for atoms at rest. Vzz is the tensor's principal value of largest size. A coupling is the size of eQVzz/h, for the isotope's tabulated quadrupole moment Q (Stone, IAEA, INDC(NDS)-0833, 2021). A site's number counts its element's sites in the structure's order.", "The gradients are those of the magnetic state, whose order, uneven filling of the orbitals or slight distortion can give a site a gradient or an asymmetry that the structure's symmetry forbids. Where it makes a site's atoms differ, the largest is given. An NQR line leaves out the hyperfine field of that order, which would split it.", "The remaining notes are on the crystal's structure and ground state.", "r²SCAN puts the magnetic metals Cr, Fe and Co too low in energy beside many of their compounds, so one that has been made can seem unstable, most of all where that element is among its competing phases.", "r²SCAN can give a metal moments that are too large, or that the real one lacks, and can choose the wrong order."], "caution": "Some of these results are doubtful; see the notes after them.", "structure": {"cell": {"a": 7.112, "c": 4.744}, "sites": [["Fe", "2c", "1/3", "2/3", 0], ["Fe", "2d", "1/3", "2/3", 0.5], ["Fe", "6k", 0.2315, 0, 0.2663], ["Al", "6k", 0.4025, 0, 0.7529], ["B", "1a", 0, 0, 0]], "relaxed_in": "r²SCAN", "starting_structure": "a calculated one from the Alexandria database"}, "values": {"sites": {"Fe1": {"Vzz_1e21_V_per_m2": -7.25, "asymmetry": 0.0}, "Fe2": {"Vzz_1e21_V_per_m2": -7.43, "asymmetry": 0.0}, "Fe3": {"Vzz_1e21_V_per_m2": -3.52, "asymmetry": 0.51}, "Al": {"Vzz_1e21_V_per_m2": -1.69, "asymmetry": 0.82, "Vzz_axis": "at right angles to c", "isotope": "27Al", "quadrupole_coupling_size_MHz": 6.01, "highest_NQR_line_MHz": 1.64}, "B": {"Vzz_1e21_V_per_m2": -0.21, "asymmetry": 0.0, "isotope": "11B", "quadrupole_coupling_size_MHz": 0.201, "highest_NQR_line_MHz": 0.101}}}, "ground_state": {"method": "r²SCAN", "program": "dft", "energy_above_hull_meV_per_atom": 122, "magnetic_order": "ferromagnetic"}, "notes_on_the_results": {"notes": ["By Löwdin's projections, Al's p orbital along the axis of Vzz holds 0.94 electrons, and the two across it 0.86 each on average. These counts move charge from anions to cations, so they compare only between sites with like neighbours, and to about 0.03 electron. In our tests an imbalance of under 0.2 electron followed the gradient poorly.", "At Fe1, Fe2, Fe3 and B, a coarser mesh of k-points may change the gradient by up to a quarter, or by 0.04 × 10²¹ V/m² where it is small.", "Where the asymmetry is near 1, Vzz's sign and axis say little."]}, "run_times": {"this_property": ["r²SCAN single point with electric field gradients, 2 runs (17 atoms, spin-polarised): 33 s (539 k-points) and 54 s (1,134 k-points) on 16 vCPUs (AMD EPYC).", "r²SCAN single point (17 atoms, 539 k-points, spin-polarised): 44 s on 16 vCPUs (AMD EPYC).", "Together these used 35 vCPU-minutes."]}}